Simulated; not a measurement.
{"formula": "MgZr2In5", "space_group": "Pbam", "property": "electric field gradients and quadrupole couplings", "method": {"name": "r²SCAN", "program": "dft", "known_error": "In our tests on 74 crystals, 83 quadrupole couplings of various elements lay typically 10% from the measured ones, and within 25% four times in five, though small ones can be far off."}, "notes": ["The gradients are for atoms at rest. Vzz is the tensor's principal value of largest size. A coupling is the size of eQVzz/h, for the isotope's tabulated quadrupole moment Q (Stone, IAEA, INDC(NDS)-0833, 2021). A site's number counts its element's sites in the structure's order.", "Spin–orbit coupling is left out, which can move the gradients at and beside In. In our tests it moved some heavy elements' by next to nothing, and Bi's in Bi₂Se₃ by over half."], "caution": "Some of these results are doubtful; see the notes after them.", "structure": {"cell": {"a": 6.266, "b": 12.534, "c": 4.447}, "sites": [["Mg", "2a", 0, 0, 0], ["Zr", "4h", 0.2345, 0.3699, 0.5], ["In", "2c", 0, 0.5, 0], ["In", "4g", 0.0093, 0.7543, 0], ["In", "4h", 0.235, 0.1186, 0.5]], "relaxed_in": "r²SCAN", "starting_structure": "a calculated one from the Alexandria database"}, "values": {"sites": {"Mg": {"Vzz_1e21_V_per_m2": 1.09, "asymmetry": 0.25, "isotope": "25Mg", "quadrupole_coupling_size_MHz": 5.27, "highest_NQR_line_MHz": 1.56}, "Zr": {"Vzz_1e21_V_per_m2": 0.49, "asymmetry": 0.98, "isotope": "91Zr", "quadrupole_coupling_size_MHz": 2.08, "highest_NQR_line_MHz": 0.551}, "In1": {"Vzz_1e21_V_per_m2": 13.9, "asymmetry": 0.33, "Vzz_axis": "at 82° to its shortest bond (to Zr)", "isotope": "115In", "quadrupole_coupling_size_MHz": 260, "highest_NQR_line_MHz": 43.0}, "In2": {"Vzz_1e21_V_per_m2": 13.2, "asymmetry": 0.18, "Vzz_axis": "at 48° to its shortest bond (to Mg)", "isotope": "115In", "quadrupole_coupling_size_MHz": 246, "highest_NQR_line_MHz": 41.0}, "In3": {"Vzz_1e21_V_per_m2": 11.9, "asymmetry": 0.32, "Vzz_axis": "along c", "isotope": "115In", "quadrupole_coupling_size_MHz": 223, "highest_NQR_line_MHz": 36.8}}}, "ground_state": {"method": "r²SCAN", "program": "dft", "energy_above_hull_meV_per_atom": 10, "magnetic_order": "none"}, "notes_on_the_results": {"notes": ["By Löwdin's projections, In1's p orbital along the axis of Vzz holds 0.63 electrons, and the two across it 0.85 each on average; In2's p orbital along the axis of Vzz holds 0.62 electrons, and the two across it 0.80 each on average; In3's p orbital along the axis of Vzz holds 0.68 electrons, and the two across it 0.83 each on average. These counts move charge from anions to cations, so they compare only between sites with like neighbours, and to about 0.03 electron. In our tests such counts followed large changes of a gradient, but not always those of about 10%.", "At Mg and Zr, a coarser mesh of k-points may change the gradient by up to a quarter, or by 0.04 × 10²¹ V/m² where it is small.", "Where the asymmetry is near 1, Vzz's sign and axis say little."]}, "run_times": {"this_property": ["r²SCAN single point with electric field gradients, 2 runs (16 atoms): 12 s (252 k-points) and 21 s (560 k-points) on 16 vCPUs (AMD EPYC).", "r²SCAN single point (16 atoms, 252 k-points): 21 s on 16 vCPUs (AMD EPYC).", "Together these used 14 vCPU-minutes."]}}